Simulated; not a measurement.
{"formula": "HfPd2Zn", "space_group": "Pmmn", "property": "orbital make-up of the electronic states", "method": {"name": "r²SCAN, with Löwdin's projections of the states", "program": "our DFT code", "known_error": "In our tests on 61 crystals, our DFT code and VASP agreed within 0.05 eV on a centre and 1 point on a share nine times in ten, but another choice of orbitals often changes a share by 10 to 60% of itself, and typically moves a centre by 0.1 eV, or by 0.3 for an early metal's d and 0.7 for a metal's p."}, "notes": ["Our DFT code projects the states on free atoms' orbitals, made orthogonal by Löwdin's method, and our own script averages over energy, so counts and shares are approximate.", "A shell's centre is the mean energy of the middle 80% of its filled states, over all its element's atoms, and its marks are the means around their 10% and 90% points. Its count includes its share of the bonds, so a formally empty shell has one too.", "In our tests against measurement (in arXiv:1505.05245 and arXiv:2007.11150), r²SCAN put the d states of Zn and Cd 1.6 to 3.2 eV too high.", "Energies are from the Fermi level, and states are counted down to −12 eV, or −17 for Hf 5d and Zn 3d. A shell may have gaps between its marks, so its centre is a mean and needn't be a level. Weight in a distant band can pull a mark far out, and the centre too.", "Densities of states are of both spins, and are converged to about 5%, except beside narrow peaks and in dips. Those at the Fermi level are averaged over about 0.1 eV, so beside a steep edge they take in its tail.", "The rest of the states lies in shells that aren't named, such as most elements' outer s, or in no orbital, as between the atoms. Most metals' empty p shells aren't projected on, so their neighbours' counts and shares take in part of that weight.", "These states are calculated without spin–orbit coupling, which would split Hf 5d."], "caution": "The crystal's structure or ground state is in some doubt; see the notes after the results.", "values": {"filled_shells": {"Hf 5d": {"electrons_per_atom": 3.1, "centre_eV": -2.88, "lower_mark_eV": -6.0, "upper_mark_eV": -0.4}, "Pd 4d": {"electrons_per_atom": 9.3, "centre_eV": -3.76, "lower_mark_eV": -5.3, "upper_mark_eV": -2.3}, "Zn 3d": {"electrons_per_atom": 9.9, "centre_eV": -7.57, "lower_mark_eV": -7.7, "upper_mark_eV": -7.1}}, "states_at_the_fermi_level_per_eV_per_atom": 0.47, "mean_states_per_eV_per_atom_in_ranges_from_the_fermi_level": {"−1.5 to 0 eV": 0.42, "−0.3 to 0 eV": 0.44, "0 to 0.3 eV": 0.38, "0 to 1.5 eV": 0.42}, "shares_at_the_fermi_level_percent": {"Hf 5d": 47, "Pd 4d": 21, "Zn 3d": 1, "the rest": 31}, "states_at_the_fermi_level_per_eV_per_atom_of_its_element": {"Hf 5d": 0.88, "Pd 4d": 0.2, "Zn 3d": 0.012}}, "structure": {"origin_choice": 2, "cell": {"a": 4.665, "b": 5.696, "c": 4.759}, "sites": [["Hf", "2a", 0.25, 0.25, 0.1708], ["Pd", "4e", 0.25, 0.5016, 0.6823], ["Zn", "2b", 0.25, 0.75, 0.2002]], "relaxed_in": "r²SCAN", "starting_structure": "a calculated one from the Open Quantum Materials Database"}, "ground_state": {"method": "r²SCAN", "program": "our DFT code", "energy_above_hull_meV_per_atom": 0, "magnetic_order": "none"}, "notes_on_the_results": {"notes": ["Within 1.5 eV of the Fermi level the density of states, per eV and atom and averaged over about 0.1 eV, is highest (0.61) at +0.60 eV. Within 1.5 eV of the Fermi level it is lowest (0.24) at +1.25 eV.", "The remaining notes are on the crystal's structure and ground state.", "Learned potentials relaxed some other structures of this formula and put them higher, and DFT didn't calculate them, so one may still be lower."]}, "run_times": {"this_property": ["Our DFT code, r²SCAN single point with density of states (8 atoms, 384 k-points, 2,352-point k-mesh for the density of states): 50 s on 16 vCPUs (Intel Xeon)."]}}